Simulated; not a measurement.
{"formula": "InP", "crystal": "InP", "space_group": "F-43m", "property": "how much a point defect lowers the lattice thermal conductivity", "of": {"defect": "S on P's site", "site": "4c (0.25, 0.25, 0.25)", "charge": 1, "unpaired_electrons": 0, "guest's_distance_from_that_site_in_r²SCAN_Å": 0.0, "masses_amu": {"S": 32.1, "P": 31.0}, "1e20_per_cm3_as_percent_of_the_atoms": 0.26}, "series": ["Defects on P's site in InP, at a charge of +1, as scatterers of heat", "S on P's site in InP, at each charge, as a scatterer of heat", "S on P's site in different crystals, at a charge of +1, as a scatterer of heat"], "method": {"programs": "VASP 6.6.1 for the forces, phono3py 4.13 for three-phonon scattering and the Boltzmann equation, FourPhonon 1.3 for four-phonon scattering, and our own scripts for the sum over the three lowest branches, isotope scattering (by Tamura's formula), relaxations, force constants and T-matrix", "steps": ["The defect's spin and starting structure were taken from a separate search of ours in VASP, among several structures. By that search's energies in r²SCAN+rVV10, set against HSE06's band edges, this is its stable charge for Fermi levels from 0 to 1.41 eV above the valence-band top, in a gap of 1.42 eV.", "It was relaxed in r²SCAN in supercells of 64 and 216 sites, and from r²SCAN's structure in HSE06 and in PBEsol in 64, each at that method's own lattice constants, in a uniform background charge. Since one k-point can distort a defect in the small supercell, r²SCAN relaxed it there with 4 symmetric ones, and the force that one alone then leaves was taken out of the other two methods' relaxations. Its distances and stretching constants are given for the large supercell in r²SCAN, and for the small one in the other two.", "In each of those, force constants were calculated for the guest and its first neighbours, and for any far-moved or spin-bearing atoms and their neighbours, by moves of ±0.02 Å, with symmetry used for equivalent atoms. In r²SCAN's small supercell that was done for the nearest 17 atoms, out to about the second neighbours, and every method takes the outer ones' part from there. HSE06 and PBEsol take the change from the small supercell to the large one from r²SCAN. Further out, to about 12 Å, the change in the force constants comes from the defect's strain and the pure crystal's third-order constants.", "Each phonon's rate of scattering is the T-matrix's, which holds to all orders for one defect in an endless crystal (after Mingo and others, 2010). It's averaged over the defect's orientations, multiplied by the concentration, and added to the phonon's other rates. A rate that is given for a frequency is a weighted mean over the phonons within about 12% of it, each scaled to it as the fourth power (or within about 20% and as the square, for the pure crystal's). So near a sharp resonance it can be far from the rate at that very frequency. Mass and bonds interfere, so their separate parts don't add up to the whole. A resonance here is a frequency at which one scattering channel's phase shift rises through an odd multiple of π/2, where that channel scatters as strongly as it can. It may be sharp or very broad, and is counted only if the shift goes on by at least 0.1π before it falls back. The shifts are found with the crystal's spectrum smoothed over about 0.2% of its highest frequency, so a resonance that needs a sharper feature of that spectrum, such as a flat band's edge, isn't counted. In 200 tests on coarser grids of frequencies and wavevectors, 96% gave the same result within 3%. In the others the lowest resonance moved by up to 60%, or was found on only one grid.", "The pure crystal was relaxed in each method, at 0 K and with no thermal expansion. HSE06's was relaxed in r²SCAN with the hybrid's change in the forces and stress added, as found in a supercell of 64 atoms.", "Its harmonic force constants come from moving each atom by ±0.02 Å, in r²SCAN in a supercell of 216 atoms. HSE06's and PBEsol's are those, plus the method's own difference from r²SCAN in 64 atoms. Each supercell has one k-point, away from Γ, and a cutoff of 420 eV. The host's In has its d shell in the PAW core. The dipoles' long-range part has VASP's Born charges in PBEsol, and the electronic permittivity in r²SCAN from our DFT code. It's multiplied by 1.01 in HSE06 and 0.87 in PBEsol, as fitted to their distant force constants.", "Its third- and fourth-order constants were fitted to the forces in small, randomly shaken supercells, in r²SCAN and in PBEsol. HSE06 has no fit of its own. It takes r²SCAN's, with the third order multiplied by 1.04, the ratio of the two methods' cubic forces in one shaken supercell.", "The conductivity is the lattice's alone, with three-phonon, four-phonon and natural isotope scattering, and is a mean over directions unless one is named. Relaxation times were summed over a mesh of 29,791 wavevectors, except in the three lowest branches, which our own script summed over 6,000 distinct ones that crowd towards Γ. There the three- and four-phonon rates are interpolated, with the three-phonon ones near Γ calculated on meshes two and four times as fine. For longer waves than were calculated, both are taken to fall as the square of the frequency. What the full solution of the Boltzmann equation adds to the relaxation times' result was taken from a mesh of 9,261 wavevectors, and the tunnelling between branches was added."], "known_error": "This method missed our pass mark against measurements at 300 K. For 11 impurities that give few free carriers, r²SCAN's added thermal resistivity is typically off by a factor of 1.6, either way, where the mark was 1.5. The worst three are off by 2.5 to 3, and the conductivity itself typically by 22%. Of 21 pairs of their samples that differ clearly, 15 are in the right order. A twelfth impurity gave no result. It's much worse for dopants that give free carriers. For five in Si, 3C-SiC and GaN, the measured added resistivity is typically four times r²SCAN's, and can be far more, probably because the carriers' own scattering is left out. So these values aren't those of a crystal with that many free carriers. The change in the force constants is cut off beyond the nearest atoms, in every method alike. Against r²SCAN's own forces for a frozen sound wave, on ten dopants, that put the bonds' part of the scattering off by about 10% in the middle of the acoustic band, and by a typical factor of 1.5 (2.7 at worst) at the lowest frequencies tested, either way. Against published calculations of 12 defects, r²SCAN's added resistivity is within 40% for nine. For three shallow dopants it's about two to four times smaller than theirs, which we haven't explained."}, "results": {"r²SCAN": {"mean_conductivity_at_300_K_without_free_carriers_W_per_m_K": {"pure": 63.4, "1e17 per cm³": 63.4, "1e18 per cm³": 63.1, "1e19 per cm³": 60.3, "1e20 per cm³": 45.6, "1e21 per cm³": 22.9}, "defects_per_cm3_that_lower_it_by": {"a tenth": 2.3e+19, "half": 3.8e+20}, "with_1e20_defects_per_cm3": {"fall_at_300_K_percent": 28, "added_thermal_resistivity_at_300_K_m_K_per_kW": 6.2, "conductivity_at_300_K_with_part_of_the_scattering_W_per_m_K": {"the change of mass alone": 63.4, "the change of the bonds alone": 45.6}, "other_conductivities_W_per_m_K": {"at 200 K": {"pure": 114, "with_defects": 69.5}, "at 400 K": {"pure": 41.8, "with_defects": 33.1}, "at 600 K": {"pure": 23.1, "with_defects": 20.3}, "with boundaries that limit free paths to 20 nm, at 300 K": {"pure": 5.05, "with_defects": 4.66}, "with boundaries that limit free paths to 100 nm, at 300 K": {"pure": 14.2, "with_defects": 12.1}, "with boundaries that limit free paths to 1000 nm, at 300 K": {"pure": 36.9, "with_defects": 28.0}}, "below_which_half_of_the_heat_is_carried_by_relaxation_times_at_300_K": {"frequency_THz": {"pure": 1.5}, "free_path_nm": {"pure": 620}}, "mean_scattering_rates_of_phonons_at_300_K_per_ns": {"0.5 THz": {"by_the_defects": 0.0034, "by_their_mass_alone": 4.5e-06, "by_their_bonds_alone": 0.0034, "in_the_pure_crystal": 1.2}, "1 THz": {"by_the_defects": 0.11, "by_their_mass_alone": 9.3e-05, "by_their_bonds_alone": 0.11, "in_the_pure_crystal": 5.0}, "1.5 THz": {"by_the_defects": 2.6, "by_their_mass_alone": 0.00084, "by_their_bonds_alone": 2.6, "in_the_pure_crystal": 5.9}, "2 THz": {"by_the_defects": 12, "by_their_mass_alone": 0.0041, "by_their_bonds_alone": 12, "in_the_pure_crystal": 20}}}, "lowest_resonance": "none up to 3.2 THz, below which over 90% of the pure crystal's heat is carried", "the_guest's_neighbours": [{"to": "4 In", "distance_Å": 2.67, "stretching_constant_eV_per_Å2": 2.5}], "P's_neighbours_in_the_pure_crystal": [{"to": "4 In", "distance_Å": 2.58, "stretching_constant_eV_per_Å2": 5.6}], "principal_stiffnesses_against_moving_that_atom_alone_eV_per_Å2": {"S": [6.5, 6.5, 6.5], "P in the pure crystal": [10.5, 10.5, 10.5]}}, "HSE06": {"mean_conductivity_at_300_K_without_free_carriers_W_per_m_K": {"pure": 70.2, "1e17 per cm³": 70.1, "1e18 per cm³": 69.8, "1e19 per cm³": 66.5, "1e20 per cm³": 49.6, "1e21 per cm³": 24.4}, "defects_per_cm3_that_lower_it_by": {"a tenth": 2.1e+19, "half": 3.4e+20}, "with_1e20_defects_per_cm3": {"fall_at_300_K_percent": 29, "added_thermal_resistivity_at_300_K_m_K_per_kW": 5.9, "conductivity_at_300_K_with_part_of_the_scattering_W_per_m_K": {"the change of mass alone": 70.1, "the change of the bonds alone": 49.6}, "other_conductivities_W_per_m_K": {"at 200 K": {"pure": 124, "with_defects": 74.7}, "at 400 K": {"pure": 46.4, "with_defects": 36.2}, "at 600 K": {"pure": 26.5, "with_defects": 22.8}, "with boundaries that limit free paths to 20 nm, at 300 K": {"pure": 5.17, "with_defects": 4.73}, "with boundaries that limit free paths to 100 nm, at 300 K": {"pure": 14.8, "with_defects": 12.5}, "with boundaries that limit free paths to 1000 nm, at 300 K": {"pure": 39.8, "with_defects": 29.6}}, "below_which_half_of_the_heat_is_carried_by_relaxation_times_at_300_K": {"frequency_THz": {"pure": 1.6}, "free_path_nm": {"pure": 690}}, "mean_scattering_rates_of_phonons_at_300_K_per_ns": {"0.5 THz": {"by_the_defects": 0.0027, "by_their_mass_alone": 4e-06, "by_their_bonds_alone": 0.0027, "in_the_pure_crystal": 1.1}, "1 THz": {"by_the_defects": 0.091, "by_their_mass_alone": 7.9e-05, "by_their_bonds_alone": 0.091, "in_the_pure_crystal": 4.9}, "1.5 THz": {"by_the_defects": 2.0, "by_their_mass_alone": 0.00064, "by_their_bonds_alone": 2.0, "in_the_pure_crystal": 4.6}, "2 THz": {"by_the_defects": 12, "by_their_mass_alone": 0.0035, "by_their_bonds_alone": 12, "in_the_pure_crystal": 17}}}, "lowest_resonance": "none up to 3.5 THz, below which over 90% of the pure crystal's heat is carried", "the_guest's_neighbours": [{"to": "4 In", "distance_Å": 2.65, "stretching_constant_eV_per_Å2": 2.4}], "P's_neighbours_in_the_pure_crystal": [{"to": "4 In", "distance_Å": 2.56, "stretching_constant_eV_per_Å2": 5.8}], "principal_stiffnesses_against_moving_that_atom_alone_eV_per_Å2": {"S": [6.7, 6.7, 6.7], "P in the pure crystal": [10.9, 10.9, 10.9]}}, "PBEsol": {"mean_conductivity_at_300_K_without_free_carriers_W_per_m_K": {"pure": 52.4, "1e17 per cm³": 52.4, "1e18 per cm³": 52.2, "1e19 per cm³": 50.2, "1e20 per cm³": 39.5, "1e21 per cm³": 21.2}, "defects_per_cm3_that_lower_it_by": {"a tenth": 2.7e+19, "half": 5e+20}, "with_1e20_defects_per_cm3": {"fall_at_300_K_percent": 25, "added_thermal_resistivity_at_300_K_m_K_per_kW": 6.3, "conductivity_at_300_K_with_part_of_the_scattering_W_per_m_K": {"the change of mass alone": 52.4, "the change of the bonds alone": 39.5}, "other_conductivities_W_per_m_K": {"at 200 K": {"pure": 97.6, "with_defects": 62.4}, "at 400 K": {"pure": 34.2, "with_defects": 28.1}, "at 600 K": {"pure": 18.5, "with_defects": 16.6}, "with boundaries that limit free paths to 20 nm, at 300 K": {"pure": 4.65, "with_defects": 4.32}, "with boundaries that limit free paths to 100 nm, at 300 K": {"pure": 12.4, "with_defects": 10.8}, "with boundaries that limit free paths to 1000 nm, at 300 K": {"pure": 30.6, "with_defects": 24.2}}, "below_which_half_of_the_heat_is_carried_by_relaxation_times_at_300_K": {"frequency_THz": {"pure": 1.4}, "free_path_nm": {"pure": 630}}, "mean_scattering_rates_of_phonons_at_300_K_per_ns": {"0.5 THz": {"by_the_defects": 0.0036, "by_their_mass_alone": 5.3e-06, "by_their_bonds_alone": 0.0036, "in_the_pure_crystal": 1.5}, "1 THz": {"by_the_defects": 0.15, "by_their_mass_alone": 0.00012, "by_their_bonds_alone": 0.15, "in_the_pure_crystal": 4.5}, "1.5 THz": {"by_the_defects": 3.4, "by_their_mass_alone": 0.0013, "by_their_bonds_alone": 3.4, "in_the_pure_crystal": 9.6}, "2 THz": {"by_the_defects": 12, "by_their_mass_alone": 0.0042, "by_their_bonds_alone": 12, "in_the_pure_crystal": 27}}}, "lowest_resonance": "none up to 2.9 THz, below which over 90% of the pure crystal's heat is carried", "the_guest's_neighbours": [{"to": "4 In", "distance_Å": 2.65, "stretching_constant_eV_per_Å2": 2.7}], "P's_neighbours_in_the_pure_crystal": [{"to": "4 In", "distance_Å": 2.57, "stretching_constant_eV_per_Å2": 5.6}], "principal_stiffnesses_against_moving_that_atom_alone_eV_per_Å2": {"S": [6.4, 6.4, 6.4], "P in the pure crystal": [10.2, 10.2, 10.2]}}}, "agreement": "At 300 K, 1e20 of these defects per cm³ lower the mean conductivity by 28% in r²SCAN, 29% in HSE06 and 25% in PBEsol. So the methods agree closely on the added resistivity, whose largest value is 1.06 times the smallest. Beside that of the P that it replaces, the guest's mean stiffness is 38% lower in r²SCAN, 39% lower in HSE06 and 37% lower in PBEsol. In every method the change of the bonds alone scatters more than that of mass. None of them has a resonance in the range that was searched.", "structure": {"host": {"cell_in_Å": {"r²SCAN": {"a": 5.947}, "HSE06": {"a": 5.922}, "PBEsol": {"a": 5.932}}, "sites_in_r²SCAN": [["In", "4a", 0.0, 0.0, 0.0], ["P", "4c", 0.25, 0.25, 0.25]], "starting_structure": "a measured one from the Crystallography Open Database"}, "the_guest's_place_in_r²SCAN_as_fractions_of_the_cell": [0.25, 0.25, 0.25], "nearby_atoms_in_r²SCAN_in_Å_from_the_guest_with_x_along_a_and_y_in_the_plane_of_a_and_b": [["S", 0.0, 0.0, 0.0], ["In", 1.54, 1.54, -1.54], ["In", -1.54, -1.54, -1.54], ["In", 1.54, -1.54, 1.54], ["In", -1.54, 1.54, 1.54], ["P", 2.97, 2.97, 0.02], ["P", -2.97, -2.97, 0.02], ["P", -2.97, 0.02, -2.97], ["P", -0.02, 2.97, -2.97], ["P", 2.97, 0.02, 2.97], ["P", -0.02, -2.97, 2.97], ["P", 2.97, -2.97, -0.02], ["P", 0.02, -2.97, -2.97], ["P", 2.97, -0.02, -2.97], ["P", -2.97, 2.97, -0.02], ["P", -2.97, -0.02, 2.97], ["P", 0.02, 2.97, 2.97]]}, "notes": {"on all the methods": ["These values are for this defect alone, spread at random, with no clusters or precipitates. The higher concentrations may be far more than the crystal can dissolve.", "A charged defect comes with free carriers or with other defects that balance its charge, and their own scattering is left out, as is any heat that carriers conduct. For a shallow dopant, the free carriers can scatter more than the dopant does.", "The charge's pull on the ions is included only within the supercell. In 16 tests in r²SCAN, carrying it on to 11 Å by Coulomb's law typically raised the added resistivity by about 10% (from −4 to +21%), so it's probably a little low here, unless other charges screen that pull. The rates at the lowest frequencies typically rose by half, and at most nearly threefold, while some others fell. In 56 more tests it moved the lowest resonance by over 10% in about a tenth, and at most by a factor of two.", "Spin–orbit coupling is left out.", "In r²SCAN, the added resistivity at 1e20 per cm³ changes by 1.2% without the finest mesh of wavevectors, by relaxation times, and by 6.1% if the second neighbours' own force constants come from the strain alone.", "The pure crystal's own force constants and scattering rates were calculated once beforehand, in 161 core-hours, which the runs below leave out.", "VASP prints its BRMIX warning once in a charged cell's first, rough run, since that starts from neutral atoms' density. That one is harmless."]}, "run_times": ["r²SCAN relaxation in VASP, 2 runs (64 to 216 atoms): 398 to 983 s each on 32 vCPUs (AMD EPYC, Intel Xeon).", "r²SCAN relaxation in VASP (64 atoms): 50 s on 16 vCPUs (Intel Xeon).", "r²SCAN force constants in VASP (64 atoms): 535 s on 16 vCPUs (AMD EPYC).", "the change in the force constants, and the supercell's stability, 4 runs: 1 to 2 s each on 4 vCPUs (AMD EPYC).", "r²SCAN force constants in VASP, 2 runs (216 atoms): 824 to 1,237 s each on 32 vCPUs (Intel Xeon).", "the T-matrix, and the Boltzmann equation in phono3py, 3 runs: 343 to 384 s each on 16 vCPUs (AMD EPYC).", "the scattering's phase shifts, for any resonances, 3 runs: 92 to 101 s each on 16 vCPUs (AMD EPYC).", "HSE06 relaxation in VASP (64 atoms): 344 s on 16 vCPUs (Intel Xeon).", "HSE06 force constants in VASP (64 atoms): 1,528 s on 16 vCPUs (Intel Xeon).", "PBEsol relaxation in VASP (64 atoms): 196 s on 16 vCPUs (Intel Xeon).", "PBEsol force constants in VASP (64 atoms): 223 s on 16 vCPUs (AMD EPYC)."]}